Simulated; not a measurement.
{"formula": "Y4Cu3Bi8", "space_group": "P-4m2", "property": "plasma frequency and Fermi velocity", "method": {"name": "r²SCAN+rVV10", "program": "The DFT code and BoltzTraP2 26.3.1", "known_error": "In our tests on 28 metals, its plasma frequencies missed the measured ones by 13% in the median and were mostly too high, most of all in the magnets Fe and FeSn, at 1.7 and 2.6 times the measured."}, "notes": ["BoltzTraP2 interpolated the bands from 13338 irreducible k-points. The sums over the Fermi surface are at 300 K, without spin–orbit coupling. The plasma frequency is Drude's, unscreened. All electrons are taken to have one mean free path λ, which isn't calculated. Correlations that make electrons heavier are left out."], "values": {"plasma_frequency_eV": 4.48, "rms_fermi_velocity_1e5_m_per_s": 7.53, "resistivity_times_mean_free_path_1e-16_ohm_m2": 21.5, "lowest_plasma_frequency_eV": 1.84, "highest_plasma_frequency_eV": 5.32, "resistivity_times_mean_free_path_along_best_axis_1e-16_ohm_m2": 15.7, "resistivity_times_mean_free_path_along_worst_axis_1e-16_ohm_m2": 83.5}, "structure": {"cell": {"a": 4.476, "c": 19.148}, "sites": [["Y", "2g", 0, 0.5, 0.1209], ["Y", "2g", 0, 0.5, 0.6135], ["Cu", "1a", 0, 0, 0], ["Cu", "1b", 0.5, 0.5, 0], ["Cu", "1c", 0.5, 0.5, 0.5], ["Bi", "2e", 0, 0, 0.2521], ["Bi", "2f", 0.5, 0.5, 0.254], ["Bi", "2g", 0, 0.5, 0.4273], ["Bi", "2g", 0, 0.5, 0.918]], "relaxed_in": "r²SCAN+rVV10", "starting_structure": "a calculated one, made by putting other elements into a structure from the Materials Project or the Crystallography Open Database and relaxing it with the learned potential PET-OMat"}, "ground_state": {"method": "r²SCAN+rVV10", "program": "dft", "energy_above_hull_meV_per_atom": 68, "magnetic_order": "none"}, "notes_on_the_results": {"notes": ["The plasma frequency is 5.32 eV in the ab plane and 1.84 along c, with a root mean square of 4.48. On their own k-mesh, these sums have 0.35 states per eV and atom at the Fermi level.", "The resistivity times λ is 15.7 × 10⁻¹⁶ Ω m² in the ab plane and 83.5 along c, with a harmonic mean of 21.5."]}, "run_times": {"this_property": ["r²SCAN+rVV10 single point with band energies, 35 runs (15 atoms, 128 k-points): from 13 s (bands at 40 k-points) to 5.3 min (bands at 1,026 k-points) on 16 vCPUs, summing to 94 min.", "BoltzTraP2, band interpolation and Boltzmann transport, 6 runs (15 atoms, 10 bands): from 7 s (40 irreducible k-points) to 60 s (2,420 irreducible k-points) on 4 vCPUs (AMD EPYC), summing to 1.9 min.", "BoltzTraP2, band interpolation and Boltzmann transport, 2 runs (15 atoms, 10 bands): 3.5 min (6,510 irreducible k-points) and 16 min (13,338 irreducible k-points) on 32 vCPUs.", "Together these used 35 vCPU-hours."]}}